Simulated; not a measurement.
{"formula": "BaSm2ZnO5", "space_group": "Pnma", "property": "the electronic and static permittivities, Born charges and optical vibrations at Γ", "method": {"name": "the dielectric response, starting from the crystal as relaxed in PBE0", "program": "our DFT code", "run_in": "PBE0", "by_quantity": ["birefringence: PBE0, of the electrons alone, at long wavelengths; in size", "refractive index: PBE0, of the electrons alone, at long wavelengths"], "in_general": "Perturbation theory gives the electronic permittivity and, except in most magnets, the Born charges. Where it can't take the ground state's functional, another stands in. Harmonic vibrations give the ions' part. Against measurements, r²SCAN's electronic permittivity was typically 5% off (HSE06's 2%), at worst 31% high or 66% low, and the top frequency 3%. Across 120 crystals, r²SCAN's static permittivity was typically 4% off below 20, and 21% above. Our DFT code gives the electrons' response and force constants. A repeat uses VASP. Our own scripts take slopes where runs give only forces or Berry phases, impose symmetry and sum rules, find the modes, and apply Gonze and Lee's formulas.", "caveats": ["Our DFT code calculated the response to a field and the vibrations at Γ by perturbation theory in PBE0, for the relaxed crystal. The force constants come from a coarser k-mesh than usual, and are corrected by the change that r²SCAN shows between the two. The field's k-mesh was a little too coarse. So the response is corrected by two thirds of the change that r²SCAN shows from that mesh to a converged one, since HSE06's electronic permittivity changed by about that share in our tests.", "Our PAW files hold the 4f electrons of Sm in the core, as those of a trivalent ion, so its 4f moments and levels are left out unless a method treats that shell by name."]}, "values": {"electronic_permittivity": 4.05, "static_permittivity": 23.2, "refractive_index": 2.012, "birefringence": 0.023, "lowest_optical_vibration_at_Γ_in_cm⁻¹": 45, "highest_vibration_at_Γ_without_the_longitudinal_shift_in_cm⁻¹": 594, "highest_vibration_at_Γ_with_the_longitudinal_shift_in_cm⁻¹": 596}, "structure": {"cell": {"a": 12.548, "b": 5.798, "c": 7.216}, "sites": [["Ba", "4c", 0.0991, 0.25, 0.0766], ["Sm", "4c", 0.2079, 0.25, 0.6178], ["Sm", "4c", 0.4254, 0.25, 0.8981], ["Zn", "4c", 0.3503, 0.25, 0.3087], ["O", "4c", 0.4017, 0.25, 0.5675], ["O", "8d", 0.0659, 0.5061, 0.6671], ["O", "8d", 0.2247, 0.0045, 0.3524]], "relaxed_in": "PBE0", "starting_structure": "a measured one from the Crystallography Open Database"}, "notes_on_the_results": {"notes": ["Our DFT code calculated the response to a field and the vibrations at Γ by perturbation theory in PBE0, for the relaxed crystal. The force constants come from a coarser k-mesh than usual, and are corrected by the change that r²SCAN shows between the two. The field's k-mesh was a little too coarse. So the response is corrected by two thirds of the change that r²SCAN shows from that mesh to a converged one, since HSE06's electronic permittivity changed by about that share in our tests. Uncorrected, its mean is 4.01.", "Electronic permittivity ε∞, with the ions held: 4.10 along a, 4.05 along b and 4.00 along c, with a mean of 4.05. Well below the gap and above the vibrations, the mean gives a refractive index of 2.012, and the birefringence is 0.023.", "Born charges in e, as means over directions, with their range over an element's sites: Ba +2.76, Sm +3.77 to +3.86, Zn +2.13, O −2.55 to −2.47.", "Static permittivity, with the ions free and the cell held: 21.0 along a, 28.0 along b and 20.4 along c, with a mean of 23.2. Of the 19.1 that the ions add to the mean, 3.13 comes from the vibration at 66 cm⁻¹ (kinetic energy 63% O and 29% Ba), 2.16 from that at 294 cm⁻¹ (79% O and 12% Zn) and 2.03 from that at 202 cm⁻¹ (89% O). The lowest vibration that adds 0.1 or more is at 63 cm⁻¹ (77% Ba and 19% Sm), and adds 0.57. The polar vibrations' mean frequency, weighted by what each adds and taken over inverse squares, is 108 cm⁻¹.", "Optical vibrations at Γ, without the longitudinal shift, run from 45 to 594 cm⁻¹, and number 105. The lowest one's kinetic energy is 42% Sm, 27% Ba and 27% O, and the highest one's 99% O. With the field that a long polar wave brings, the highest frequency in any direction is 596 cm⁻¹."]}, "run_times": {"this_calculation": ["Our DFT code, PBE0 DFPT Γ-point phonons with their ground state (36 atoms, 8 k-points): 1.9 h on 32 vCPUs (Intel Xeon).", "Our DFT code, r²SCAN DFPT Γ-point phonons with their ground state, 2 runs (36 atoms): 5.6 min (8 k-points) and 28 min (16 k-points) on 16 vCPUs.", "Our DFT code, PBE0 single point (36 atoms, 6 k-points): 89 s on 16 vCPUs (AMD EPYC).", "Our DFT code, PBE0 DFPT permittivity and Born charges with their ground state (36 atoms, 6 k-points): 8.3 min on 16 vCPUs (AMD EPYC).", "Our DFT code, r²SCAN DFPT permittivity and Born charges with their ground state, 2 runs (36 atoms): 61 s (6 k-points) and 3.9 min (16 k-points, 72-point k-mesh for the field's response in a reduced basis) on 16 vCPUs (AMD EPYC).", "Together these used 75 vCPU-hours."]}}